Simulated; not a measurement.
{"formula": "HfRhZn3", "space_group": "P2_1/m", "property": "plasma frequency and Fermi velocity", "method": {"name": "r²SCAN", "program": "The DFT code and BoltzTraP2 26.3.1", "known_error": "In our tests on 28 metals, its plasma frequencies missed the measured ones by 13% in the median and were mostly too high, most of all in the magnets Fe and FeSn, at 1.7 and 2.6 times the measured."}, "notes": ["BoltzTraP2 interpolated the bands from 1000 irreducible k-points. The sums over the Fermi surface are at 300 K, without spin–orbit coupling. The plasma frequency is Drude's, unscreened. All electrons are taken to have one mean free path λ, which isn't calculated. Correlations that make electrons heavier are left out."], "structure": {"cell": {"a": 5.162, "b": 5.066, "c": 5.885, "beta": 91.76}, "sites": [["Hf", "2e", 0.1399, 0.25, 0.1889], ["Rh", "2e", 0.9142, 0.25, 0.6332], ["Zn", "2e", 0.6289, 0.25, 0.9656], ["Zn", "4f", 0.3493, 0.0068, 0.6679]], "relaxed_in": "r²SCAN", "starting_structure": "a calculated one from the Alexandria database"}, "values": {"plasma_frequency_eV": 3.27, "rms_fermi_velocity_1e5_m_per_s": 5.29, "resistivity_times_mean_free_path_1e-16_ohm_m2": 27.4, "lowest_plasma_frequency_eV": 2.75, "highest_plasma_frequency_eV": 3.73, "resistivity_times_mean_free_path_along_best_axis_1e-16_ohm_m2": 23.6, "resistivity_times_mean_free_path_along_worst_axis_1e-16_ohm_m2": 36.2}, "ground_state": {"method": "r²SCAN", "program": "dft", "energy_above_hull_meV_per_atom": 70, "magnetic_order": "none"}, "notes_on_the_results": {"notes": ["The plasma frequency is 3.73 eV at 7° from c, 3.27 along b and 2.75 at 7° from the normal to the bc plane, with a root mean square of 3.27. On their own k-mesh, these sums have 0.23 states per eV and atom at the Fermi level.", "The resistivity times λ is 23.6 × 10⁻¹⁶ Ω m² along c, 25.4 along b and 36.2 normal to the bc plane, with a harmonic mean of 27.4."]}, "run_times": {"this_property": ["r²SCAN single point with band energies, 5 runs (10 atoms, 300 k-points): from 8 s (bands at 365 k-points) to 24 s (bands at 320 k-points) on 16 vCPUs, summing to 67 s.", "BoltzTraP2, band interpolation and Boltzmann transport, 3 runs (10 atoms, 6 bands): from 4 s (144 irreducible k-points) to 5 s (1,000 irreducible k-points) on 4 vCPUs (AMD EPYC), summing to 13 s.", "Together these used 19 vCPU-minutes."]}}